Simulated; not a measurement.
{"formula": "Mn2ZnAs2", "space_group": "P-3m1", "property": "relaxed structure and ground state", "method": {"name": "vdW-DF-cx", "program": "VASP 6.6.1", "in_general": "The crystal is relaxed with density functional theory in VASP, a plane-wave PAW code, using vdW-DF-cx, a nonlocal van der Waals functional, with spin. DFT starts from a learned potential's guess (PET-MAD or PET-OMat) where that lies near the starting structure, and from the starting structure too where the guess goes far. A few collinear magnetic orders are tried wherever a moment survives, and the relaxation keeps the starting symmetry unless such an order lowers it. All this is at 0 K, for perfectly ordered crystals, without zero-point energy, spin–orbit coupling or a Hubbard U. VASP gives the energies, forces and stresses, and our own optimiser moves the atoms and the cell, with the stress corrected for the finite cutoff.", "caveats": ["This functional's exchange is a GGA's, which makes a magnetic insulator's gap far too narrow, or closes it. In our test rev-vdW-DF2 gave NiCl₂ 1.0 eV, where HSE06 gave 4.2.", "This follows a structure of 1991, with all the Zn in octahedra. The real crystal may have Zn and Mn mixed."]}, "notes": ["This functional's exchange is a GGA's, which makes a magnetic insulator's gap far too narrow, or closes it. In our test rev-vdW-DF2 gave NiCl₂ 1.0 eV, where HSE06 gave 4.2."], "values": {"volume_Å3_per_atom": 17.13, "density_g_per_cm3": 6.3, "formation_energy_eV_per_atom": 0.055, "band_gap_eV": 0.0, "magnetic_order": "antiferromagnetic", "net_spin_moment_μB_per_formula_unit": 0.0, "largest_atomic_spin_moment_μB": 3.08}, "structure": {"cell": {"a": 3.879, "c": 6.574}, "sites": [["Mn", "2d", "1/3", "2/3", 0.3996], ["Zn", "1a", 0, 0, 0], ["As", "2d", "1/3", "2/3", 0.7673]], "relaxed_in": "vdW-DF-cx", "starting_structure": "a calculated one from the Materials Project", "before_relaxation": {"space_group": "P-3m1", "cell": {"a": 3.958, "c": 6.418}, "sites": [["Mn", "2d", "1/3", "2/3", 0.3775], ["Zn", "1a", 0, 0, 0], ["As", "2d", "1/3", "2/3", 0.7563]]}}, "notes_on_the_results": {"notes": ["Relaxed Mn₂ZnAs₂: space group P-3m1, 5 atoms in the primitive cell, 17.13 Å³ per atom, 6.30 g/cm³", "Neighbours: Mn has 4 As (1 at 2.42 and 3 at 2.49 Å) and 3 Mn at 2.60 Å [MnAs₄ tetrahedron, angles 102 to 116°]. Zn has 6 As at 2.71 Å [ZnAs₆ octahedron]. As has 4 Mn (1 at 2.42 and 3 at 2.49 Å) and 3 Zn at 2.71 Å. The shortest Mn–Zn distance is 3.45 Å and Zn–Zn 3.88 Å.", "Formation energy: 0.055 eV per atom, from antiferromagnetic fcc Mn (space group Fm-3m, not its usual form), hcp Zn (space group P6_3/mmc) and grey As (space group R-3m).", "Magnetism: antiferromagnetic, with no net moment. Spins are opposed in all of the Mn–Mn pairs at 2.60 Å. The spins form (001) layers 1.3 to 5.3 Å apart, two up and two down. The moments within atomic spheres, whose radii are about 0.4 of each atom's shortest bond and so grow with it, are Mn ±3.08, Zn ±0.06 μB.", "This is the lowest state found from 22 collinear starts. On one structure close to the final one, rougher runs with fewer k-points give the states these energies in meV per Mn, by the share of Mn–Mn pairs that are opposed: this order (all at 2.60 Å and none at 5.71 Å), −240; all at 2.60 Å and all at 5.71 Å, −232; 2/3 at 2.60 Å and 2/3 at 5.71 Å, −129; 1/3 at 2.60 Å and 1/3 at 5.71 Å, −56; parallel (2.4 μB on Mn), 0. With each relaxed and with the full k-points, this state lies 150 meV per Mn below parallel spins. The list leaves out further states, from −18.2 up.", "Band gap (vdW-DF-cx): none, so it is a metal. The density of states at the Fermi level, averaged over about 0.1 eV, is 0.43 per eV per atom."]}, "run_times": {"this_calculation": ["The learned potential PET-OMat, first guess at the structure, which DFT may not use (5 atoms): 8 s on 4 vCPUs (AMD EPYC).", "VASP, vdW-DF-cx single point, 29 runs: from 20 s (5 atoms, 75 k-points, spin-polarised, light settings) to 4.2 min (10 atoms, 256 k-points, spin-polarised, light settings) on 16 vCPUs, summing to 54 min.", "VASP, vdW-DF-cx single point (20 atoms, 96 k-points, spin-polarised, light settings): 5.2 min on 32 vCPUs (Intel Xeon).", "The learned potential PET-OMat, finite-difference Hessian to precondition DFT's relaxation, 6 runs: from 10 s to 12 s (both of those: 5 atoms) on 4 vCPUs (AMD EPYC), summing to 68 s.", "VASP, vdW-DF-cx relaxation, 6 runs (spin-polarised): from 4.3 min (5 atoms, 288 k-points, 5 steps) to 13 min (10 atoms, 144 k-points, 8 steps) on 16 vCPUs (AMD EPYC), summing to 45 min.", "VASP, vdW-DF-cx single point with band energies (10 atoms, 300 k-points, bands at 95 k-points, spin-polarised): 6.5 min on 16 vCPUs (Intel Xeon).", "Together these used 31 vCPU-hours."]}}